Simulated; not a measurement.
{"material": "amorphous B₀.₉Al₀.₁O₁.₅ on monolayer WS₂", "family": "amorphous insulators on monolayer channels", "design": {"channel": "WS2", "host": "B", "guest": "Al", "share": 0.1, "nitrogen": 0}, "what": "one periodic stack of amorphous B₀.₉Al₀.₁O₁.₅ and monolayer WS₂, with two interfaces", "formula": "Al6W12B52H8O91S24", "method": "A stack is periodic, with one perfect trigonal prismatic sheet of 12 formula units between the two faces of a film of the insulator. The film was melted and quenched alone by the learned potential PET-MAD, with every mass set to 25 u, and four hydrogens on each face, which extra anions balance (two H₂O in an oxide). Restraints kept it within 21 Å, the anions apart, and each hydrogen on an anion near its face. That potential, with D3's dispersion, laid the sheet on the film and set the stack's height. Then r²SCAN+rVV10 relaxed its atoms for up to about eight steps at Γ, and r²SCAN at one other k-point lined up the sheet and the film's middle by the potentials at their atoms. The insulator's edges are medians over 6 cells of the glass alone, which PET-MAD quenched and r²SCAN relaxed. They are from PBE0 with 1/ε∞ of exact exchange, in one snapshot of PET-MAD's zero-point and 300 K vibrations. The sheet is cut from the 2H crystal, as r²SCAN+rVV10 relaxes that. Its edges are the free sheet's in HSE06, each moved as spin–orbit coupling moves r²SCAN's. The code is our DFT code, but for the crystal, the spin–orbit shifts and the glass's ε∞, which are VASP's. VASP is version 6.6.1, in our patched build r9 for the channel, and its unpatched build for the permittivity. Stacks and cells of the glass are tested by their structures, with limits of our own, and those that fail are left out of the means. A stack fails if its film flew apart in the melt, if its film is polarised, if it holds a molecule of N₂, or if it partly crystallised. A cell of the glass fails for either of the last two reasons, and also counts as partly crystallised if neighbouring cations' bond-order vectors q₆ overlap by over 0.5 on average. One with a bond between two anions is also run in r²SCAN on 2×2×2 k-points, and fails unless it has a gap of at least 0.5 eV there. Any that fail several tests are counted under only one. The method's own check against measurements was made without these tests. A film counts as polarised if its ions' formal charges, such as −2 for O, add up to a dipole of over 15 e Å, or if its potential varies by over 1 eV with depth. That potential is r²SCAN's at the atoms, less the bulk glass's, averaged over each of six layers 3 Å deep, and without the part that the two surfaces share in the median of this design's films. In 1 of the 6 cells of the glass that count, the conduction edge passes over a different number of empty levels in the snapshot than at rest, so its shift with the vibrations is partly a change of level.", "check_against_measurements": {"summary": "This method failed its check, against 20 barriers for holes by photoemission on MoS₂ and WS₂ of one or more layers. A change of insulator was 1.31 eV off (root mean square), where 0.5 was allowed and predicting no change gives 1.28. The values were 1.0 eV off, and the worst, one each of TiO₂ and ZnO, 2.5 eV. Three changes of channel on silica were 0.95 eV off, against 0.57. Six conduction edges by internal photoemission were from 0.4 eV too low to 1.4 eV too high. These figures are from before hydrogen was tethered to the anions in the melt. The channel's gap, which the barrier for electrons subtracts, is unchecked, as are the density, the permittivity and the bonds.", "properties": {}}, "caveats": ["A stack has a gap if r²SCAN gives it over 0.3 eV at its one k-point. The others are averaged in, and the mean is unsound if they are the majority.", "By our own rule, a cell is partly crystallised if its cations' strongest Bragg peak is over half a perfect crystal's. Glassy ones have 0.15 to 0.4 of it, and some lie between.", "The hybrid's gaps of these glasses can miss those of real films by about 2 eV either way. Silica's is 9.9 eV against a measured 8.9 (Afanas'ev and Stesmans, 2000).", "The quick quench leaves defects in some films, such as molecules of water, or silicon with under four anions."], "caution": "Some of these results are doubtful; see the notes after them.", "this_stack": {"electron_barrier_ev": 2.605, "hole_barrier_ev": 5.337, "r2scan_gap_at_one_k_point_ev": 2.474}, "mean_of_all_stacks": {"electron_barrier_ev": 3.262, "hole_barrier_ev": 4.68, "percent_with_a_gap": 100.0}, "stacks_in_the_mean": "7 of 16", "partly_crystallised": false, "strongest_bragg_peak_of_the_cations": 0.136, "closest_pair_across_without_hydrogen": {"atoms": "S–O", "angstrom": 2.99}, "hydrogens_on_no_anion": 0, "oxygens_with_two_or_more_hydrogens": 2, "quench_ps": 14.1, "structure_from_learned_potential": {"lattice_angstrom": [[10.97, 0.0, 0.0], [-5.485, 9.5, 0.0], [0.0, 0.0, 28.005]], "sites_fractional": [["W", 0.1501, 0.6594, 0.0601], ["S", 0.8173, 0.3262, 0.004], ["S", 0.8167, 0.3268, 0.1158], ["W", 0.3171, 0.9929, 0.0602], ["S", 0.9848, 0.66, 0.0038], ["S", 0.9837, 0.6604, 0.1156], ["W", 0.1502, 0.1595, 0.0598], ["S", 0.8174, 0.8267, 0.0038], ["S", 0.8169, 0.8264, 0.1152], ["W", 0.3168, 0.4929, 0.0602], ["S", 0.9841, 0.1599, 0.004], ["S", 0.9836, 0.1598, 0.1153], ["W", 0.4834, 0.8261, 0.06], ["S", 0.1498, 0.4918, 0.005], ["S", 0.1505, 0.4933, 0.116], ["W", 0.4844, 0.3267, 0.0599], ["S", 0.151, 0.993, 0.0042], ["S", 0.15, 0.9931, 0.1154], ["W", 0.6503, 0.6596, 0.0596], ["S", 0.3174, 0.3267, 0.0043], ["S", 0.3169, 0.3259, 0.1156], ["W", 0.817, 0.993, 0.0597], ["S", 0.4825, 0.6592, 0.0044], ["S", 0.484, 0.6601, 0.1157], ["W", 0.6506, 0.1598, 0.0599], ["S", 0.3168, 0.8266, 0.0047], ["S", 0.3168, 0.8264, 0.1159], ["W", 0.8172, 0.4931, 0.0596], ["S", 0.4833, 0.1593, 0.0043], ["S", 0.4838, 0.1599, 0.1157], ["W", 0.9837, 0.8261, 0.0597], ["S", 0.6502, 0.4929, 0.0038], ["S", 0.6508, 0.4937, 0.1155], ["W", 0.983, 0.326, 0.0601], ["S", 0.6499, 0.9924, 0.004], ["S", 0.6502, 0.9928, 0.1154], ["O", 0.436, 0.266, 0.7954], ["B", 0.5844, 0.3973, 0.5761], ["B", 0.2501, 0.8786, 0.4021], ["B", 0.6136, 0.3166, 0.717], ["Al", 0.616, 0.8899, 0.2648], ["B", 0.3615, 0.1237, 0.7964], ["O", 0.6017, 0.4829, 0.8256], ["B", 0.4436, 0.3908, 0.2747], ["O", 0.4263, 0.8951, 0.8329], ["B", 0.3906, 0.1682, 0.5506], ["O", 0.3322, 0.3047, 0.3027], ["O", 0.8833, 0.8329, 0.5432], ["B", 0.347, 0.2422, 0.4304], ["B", 0.0296, 0.0321, 0.6244], ["O", 0.2204, 0.3031, 0.712], ["B", 0.4409, 0.923, 0.5206], ["O", 0.1293, 0.8536, 0.3861], ["B", 0.1323, 0.5145, 0.5861], ["O", 0.7976, 0.684, 0.8593], ["O", 0.5156, 0.9284, 0.5595], ["O", 0.0314, 0.8334, 0.2928], ["O", 0.1844, 0.5783, 0.7482], ["O", 0.6066, 0.0476, 0.6322], ["O", 0.0418, 0.5432, 0.5626], ["Al", 0.8258, 0.1005, 0.5091], ["B", 0.7468, 0.5289, 0.5066], ["B", 0.3312, 0.6412, 0.7522], ["O", 0.1532, 0.0972, 0.3375], ["O", 0.0695, 0.6501, 0.6675], ["O", 0.8457, 0.9557, 0.7785], ["O", 0.4794, 0.031, 0.4892], ["B", 0.2779, 0.5852, 0.3456], ["O", 0.6781, 0.7107, 0.794], ["O", 0.665, 0.9414, 0.3239], ["O", 0.9668, 0.0703, 0.518], ["O", 0.7555, 0.1125, 0.5635], ["O", 0.2828, 0.6385, 0.918], ["B", 0.3702, 0.554, 0.5865], ["O", 0.4956, 0.3152, 0.6989], ["O", 0.1473, 0.3783, 0.4141], ["B", 0.6114, 0.6193, 0.5674], ["B", 0.2835, 0.424, 0.4009], ["B", 0.1241, 0.8204, 0.2649], ["O", 0.7563, 0.0109, 0.2277], ["O", 0.3726, 0.1165, 0.3131], ["O", 0.3013, 0.1722, 0.5186], ["B", 0.2214, 0.3648, 0.8312], ["O", 0.674, 0.5325, 0.5524], ["B", 0.2059, 0.2433, 0.6681], ["B", 0.7564, 0.7976, 0.3764], ["O", 0.3497, 0.6792, 0.3105], ["O", 0.5671, 0.4132, 0.6225], ["O", 0.1554, 0.771, 0.7772], ["B", 0.2333, 0.9791, 0.6058], ["O", 0.4701, 0.2367, 0.4314], ["O", 0.447, 0.8503, 0.2514], ["O", 0.6215, 0.893, 0.8009], ["O", 0.2165, 0.7813, 0.2843], ["B", 0.0854, 0.833, 0.7506], ["B", 0.0048, 0.5735, 0.52], ["O", 0.0768, 0.0848, 0.7478], ["O", 0.4834, 0.805, 0.6471], ["O", 0.2793, 0.8031, 0.4343], ["O", 0.4739, 0.5578, 0.5574], ["O", 0.5575, 0.511, 0.2927], ["B", 0.1367, 0.7915, 0.6664], ["O", 0.6469, 0.7426, 0.2515], ["B", 0.0311, 0.5107, 0.6627], ["O", 0.9982, 0.8591, 0.7759], ["O", 0.4075, 0.6481, 0.7135], ["B", 0.618, 0.0058, 0.3517], ["O", 0.5517, 0.7028, 0.8879], ["O", 0.3903, 0.5658, 0.6348], ["O", 0.3761, 0.048, 0.7584], ["B", 0.8698, 0.0104, 0.2164], ["O", 0.528, 0.2822, 0.5493], ["O", 0.1457, 0.2913, 0.7923], ["O", 0.1222, 0.0002, 0.6031], ["O", 0.0896, 0.6426, 0.4825], ["B", 0.1461, 0.2279, 0.7513], ["O", 0.974, 0.0004, 0.2065], ["O", 0.1288, 0.8425, 0.2164], ["O", 0.0745, 0.1493, 0.6514], ["O", 0.6202, 0.0031, 0.4025], ["O", 0.151, 0.3962, 0.8641], ["B", 0.3338, 0.7715, 0.2798], ["B", 0.228, 0.7016, 0.8992], ["O", 0.2212, 0.1247, 0.4407], ["B", 0.2264, 0.749, 0.4785], ["O", 0.8635, 0.5254, 0.5155], ["O", 0.1395, 0.5368, 0.3573], ["B", 0.4239, 0.6744, 0.6658], ["B", 0.4826, 0.0666, 0.7286], ["O", 0.1121, 0.8598, 0.7033], ["B", 0.4638, 0.3863, 0.8197], ["O", 0.1705, 0.7651, 0.8789], ["B", 0.8698, 0.4653, 0.7254], ["B", 0.9703, 0.9674, 0.768], ["O", 0.5621, 0.0837, 0.3319], ["O", 0.0928, 0.9525, 0.4996], ["O", 0.8878, 0.9405, 0.6193], ["B", 0.2012, 0.0806, 0.4867], ["O", 0.8771, 0.2473, 0.4726], ["O", 0.3112, 0.7994, 0.5172], ["Al", 0.046, 0.9151, 0.3476], ["O", 0.8929, 0.8904, 0.3743], ["Al", 0.5329, 0.1016, 0.4337], ["O", 0.3619, 0.3679, 0.4179], ["O", 0.7351, 0.4384, 0.7254], ["B", 0.9802, 0.956, 0.5198], ["O", 0.6962, 0.6827, 0.3464], ["O", 0.9373, 0.3925, 0.4027], ["B", 0.8448, 0.3017, 0.4362], ["B", 0.4603, 0.3359, 0.6551], ["O", 0.383, 0.0031, 0.3877], ["O", 0.7012, 0.9569, 0.4753], ["O", 0.6663, 0.8108, 0.4077], ["O", 0.3238, 0.2801, 0.6404], ["B", 0.5197, 0.939, 0.6606], ["B", 0.6301, 0.0328, 0.5838], ["B", 0.6262, 0.5441, 0.3375], ["O", 0.3617, 0.4093, 0.8375], ["B", 0.6883, 0.6261, 0.8276], ["B", 0.7146, 0.8486, 0.792], ["B", 0.0744, 0.4359, 0.3923], ["O", 0.352, 0.5334, 0.3698], ["O", 0.462, 0.9525, 0.7028], ["B", 0.2788, 0.1684, 0.3185], ["O", 0.703, 0.2722, 0.4285], ["B", 0.4329, 0.0662, 0.3421], ["O", 0.1006, 0.4698, 0.6324], ["B", 0.6697, 0.9205, 0.4303], ["O", 0.6066, 0.1918, 0.7258], ["O", 0.3582, 0.0658, 0.5836], ["O", 0.4448, 0.3763, 0.2265], ["O", 0.3881, 0.6881, 0.7955], ["O", 0.2486, 0.5248, 0.5646], ["Al", 0.2623, 0.8788, 0.8303], ["B", 0.8245, 0.8393, 0.5851], ["Al", 0.6361, 0.3927, 0.42], ["O", 0.2721, 0.0414, 0.8308], ["O", 0.6807, 0.513, 0.4661], ["O", 0.2235, 0.8664, 0.6299], ["O", 0.6866, 0.7359, 0.5929], ["B", 0.4814, 0.8246, 0.8113], ["O", 0.9213, 0.4169, 0.6898], ["O", 0.9574, 0.5556, 0.76], ["O", 0.6305, 0.4439, 0.3632], ["B", 0.0998, 0.6261, 0.7626], ["H", 0.5978, 0.6464, 0.2683], ["H", 0.3605, 0.2965, 0.2145], ["H", 0.7451, 0.7677, 0.2517], ["H", 0.0696, 0.8825, 0.2092], ["H", 0.2118, 0.4634, 0.8879], ["H", 0.4593, 0.6761, 0.9007], ["H", 0.6178, 0.7689, 0.9105], ["H", 0.7971, 0.6149, 0.8804]]}, "structure_after_r2scan": {"lattice_angstrom": [[10.97, 0.0, 0.0], [-5.485, 9.5, 0.0], [0.0, 0.0, 28.005]], "sites_fractional": [["W", 0.1182, 0.6688, 0.0636], ["S", 0.7845, 0.3355, 0.0075], ["S", 0.7842, 0.3352, 0.1197], ["W", 0.2847, 0.0019, 0.0633], ["S", 0.9515, 0.6688, 0.0075], ["S", 0.9517, 0.6689, 0.1196], ["W", 0.1176, 0.1685, 0.0632], ["S", 0.7843, 0.8352, 0.0078], ["S", 0.7852, 0.8355, 0.12], ["W", 0.2846, 0.5021, 0.0635], ["S", 0.9505, 0.1685, 0.0075], ["S", 0.9514, 0.1692, 0.1193], ["W", 0.4512, 0.8351, 0.0635], ["S", 0.1169, 0.501, 0.0079], ["S", 0.118, 0.5022, 0.1197], ["W", 0.4512, 0.3353, 0.0636], ["S", 0.1178, 0.0018, 0.0072], ["S", 0.119, 0.0029, 0.1191], ["W", 0.6183, 0.6686, 0.064], ["S", 0.2848, 0.3358, 0.0074], ["S", 0.2837, 0.3346, 0.1193], ["W", 0.7842, 0.002, 0.0637], ["S", 0.4529, 0.6685, 0.008], ["S", 0.4509, 0.6687, 0.1199], ["W", 0.6177, 0.1687, 0.0635], ["S", 0.2847, 0.8351, 0.0073], ["S", 0.2851, 0.8357, 0.1195], ["W", 0.7848, 0.5021, 0.0636], ["S", 0.4515, 0.1691, 0.0074], ["S", 0.4508, 0.1684, 0.1196], ["W", 0.9518, 0.8356, 0.0636], ["S", 0.6182, 0.5025, 0.0077], ["S", 0.6181, 0.5015, 0.1198], ["W", 0.9507, 0.3353, 0.0637], ["S", 0.6179, 0.0019, 0.0075], ["S", 0.617, 0.0018, 0.1195], ["O", 0.4477, 0.2538, 0.7981], ["B", 0.5978, 0.3974, 0.577], ["B", 0.2499, 0.88, 0.4007], ["B", 0.6303, 0.3174, 0.718], ["Al", 0.6157, 0.8914, 0.2593], ["B", 0.3787, 0.1111, 0.7973], ["O", 0.6071, 0.466, 0.8332], ["B", 0.4344, 0.3943, 0.2735], ["O", 0.4338, 0.8507, 0.8323], ["B", 0.4065, 0.1674, 0.5509], ["O", 0.3328, 0.3108, 0.3053], ["O", 0.8894, 0.8452, 0.5395], ["B", 0.3515, 0.2495, 0.4274], ["B", 0.0427, 0.0339, 0.6247], ["O", 0.2347, 0.2973, 0.7143], ["B", 0.4477, 0.9259, 0.5162], ["O", 0.1262, 0.8587, 0.3898], ["B", 0.1356, 0.4978, 0.5816], ["O", 0.7515, 0.6515, 0.8873], ["O", 0.5257, 0.9311, 0.5543], ["O", 0.0412, 0.85, 0.2953], ["O", 0.2081, 0.5588, 0.7554], ["O", 0.6177, 0.0481, 0.627], ["O", 0.0454, 0.5272, 0.558], ["Al", 0.836, 0.1091, 0.5032], ["B", 0.7535, 0.5272, 0.5048], ["B", 0.3565, 0.624, 0.7555], ["O", 0.1589, 0.1067, 0.3437], ["O", 0.1325, 0.6431, 0.6689], ["O", 0.8707, 0.9406, 0.7801], ["O", 0.4829, 0.0345, 0.4852], ["B", 0.283, 0.5943, 0.3415], ["O", 0.7322, 0.7031, 0.8075], ["O", 0.6632, 0.9404, 0.3191], ["O", 0.9789, 0.0818, 0.5121], ["O", 0.7663, 0.1145, 0.5584], ["O", 0.2803, 0.6185, 0.9178], ["B", 0.378, 0.5524, 0.5863], ["O", 0.5159, 0.3244, 0.7004], ["O", 0.1498, 0.3816, 0.4084], ["B", 0.6238, 0.6195, 0.5679], ["B", 0.2873, 0.4294, 0.3958], ["B", 0.1376, 0.8453, 0.2671], ["O", 0.7607, 0.0107, 0.2246], ["O", 0.3677, 0.1183, 0.3109], ["O", 0.3254, 0.1837, 0.5184], ["B", 0.2287, 0.3405, 0.8364], ["O", 0.6821, 0.53, 0.5516], ["B", 0.2206, 0.242, 0.6697], ["B", 0.7504, 0.7985, 0.3724], ["O", 0.3559, 0.6904, 0.3071], ["O", 0.5808, 0.4181, 0.6231], ["O", 0.1836, 0.7603, 0.7738], ["B", 0.2404, 0.9706, 0.6041], ["O", 0.4734, 0.2407, 0.4263], ["O", 0.4484, 0.8629, 0.2479], ["O", 0.6466, 0.8655, 0.8085], ["O", 0.225, 0.7985, 0.2859], ["B", 0.1103, 0.8196, 0.7489], ["B", 0.0131, 0.5683, 0.5165], ["O", 0.0994, 0.0722, 0.7471], ["O", 0.4998, 0.8063, 0.6443], ["O", 0.2843, 0.802, 0.4303], ["O", 0.4861, 0.5599, 0.5589], ["O", 0.5592, 0.5093, 0.2882], ["B", 0.1622, 0.7784, 0.6649], ["O", 0.6223, 0.7334, 0.2424], ["B", 0.0522, 0.5004, 0.6603], ["O", 0.0269, 0.8481, 0.7756], ["O", 0.4246, 0.6575, 0.7129], ["B", 0.6142, 0.0038, 0.3464], ["O", 0.5219, 0.7126, 0.8755], ["O", 0.3903, 0.5646, 0.6348], ["O", 0.3861, 0.0429, 0.7557], ["B", 0.8895, 0.0381, 0.2218], ["O", 0.5461, 0.2776, 0.553], ["O", 0.1643, 0.2703, 0.7956], ["O", 0.1331, 0.9969, 0.6052], ["O", 0.0987, 0.6382, 0.4793], ["B", 0.1643, 0.2146, 0.7532], ["O", 0.0109, 0.0596, 0.219], ["O", 0.1507, 0.8824, 0.2198], ["O", 0.0895, 0.1506, 0.6522], ["O", 0.6201, 0.006, 0.3974], ["O", 0.1502, 0.3704, 0.8661], ["B", 0.3393, 0.7855, 0.2776], ["B", 0.224, 0.6793, 0.898], ["O", 0.2285, 0.1367, 0.4426], ["B", 0.2336, 0.7478, 0.4747], ["O", 0.875, 0.5342, 0.5133], ["O", 0.1438, 0.5446, 0.3531], ["B", 0.4355, 0.6775, 0.6651], ["B", 0.4914, 0.0645, 0.725], ["O", 0.1244, 0.8382, 0.7009], ["B", 0.471, 0.366, 0.8266], ["O", 0.1718, 0.7435, 0.8752], ["B", 0.889, 0.4628, 0.7251], ["B", 0.9952, 0.954, 0.7684], ["O", 0.5546, 0.0784, 0.3268], ["O", 0.111, 0.9662, 0.5029], ["O", 0.9011, 0.9478, 0.6171], ["B", 0.2184, 0.0933, 0.4883], ["O", 0.884, 0.2601, 0.4694], ["O", 0.3183, 0.8014, 0.5133], ["Al", 0.0471, 0.9237, 0.3503], ["O", 0.8877, 0.8901, 0.374], ["Al", 0.535, 0.1044, 0.4292], ["O", 0.3662, 0.3739, 0.4132], ["O", 0.754, 0.4347, 0.7286], ["B", 0.9917, 0.968, 0.5171], ["O", 0.6905, 0.6892, 0.3402], ["O", 0.9404, 0.3975, 0.3976], ["B", 0.8491, 0.3077, 0.4316], ["B", 0.4767, 0.3407, 0.6567], ["O", 0.3809, 0.0034, 0.3845], ["O", 0.712, 0.9679, 0.469], ["O", 0.6575, 0.809, 0.4036], ["O", 0.3395, 0.2813, 0.6422], ["B", 0.531, 0.94, 0.6559], ["B", 0.6412, 0.0345, 0.5786], ["B", 0.6296, 0.55, 0.3326], ["O", 0.3656, 0.3788, 0.8474], ["B", 0.6924, 0.6063, 0.8432], ["B", 0.7471, 0.8327, 0.7997], ["B", 0.078, 0.4412, 0.3871], ["O", 0.3562, 0.5411, 0.3656], ["O", 0.4669, 0.9551, 0.696], ["B", 0.2785, 0.1743, 0.3202], ["O", 0.7061, 0.2744, 0.424], ["B", 0.4277, 0.0648, 0.3384], ["O", 0.0955, 0.4422, 0.6265], ["B", 0.6703, 0.9243, 0.4252], ["O", 0.6171, 0.1887, 0.7241], ["O", 0.3646, 0.0576, 0.5814], ["O", 0.4146, 0.3808, 0.2255], ["O", 0.4228, 0.6475, 0.7973], ["O", 0.2584, 0.5193, 0.5619], ["Al", 0.2846, 0.8583, 0.8298], ["B", 0.836, 0.8469, 0.583], ["Al", 0.6408, 0.3964, 0.4158], ["O", 0.3015, 0.0238, 0.8326], ["O", 0.6827, 0.5061, 0.4652], ["O", 0.2289, 0.8528, 0.6251], ["O", 0.7027, 0.7366, 0.5927], ["B", 0.5047, 0.7781, 0.8232], ["O", 0.9325, 0.4206, 0.6857], ["O", 0.9824, 0.5449, 0.7596], ["O", 0.6409, 0.4566, 0.3604], ["B", 0.1253, 0.6129, 0.7626], ["H", 0.5948, 0.644, 0.2614], ["H", 0.3221, 0.3056, 0.2166], ["H", 0.6825, 0.7378, 0.2164], ["H", 0.0925, 0.9246, 0.2139], ["H", 0.2023, 0.4336, 0.8921], ["H", 0.4318, 0.6711, 0.8935], ["H", 0.5936, 0.7842, 0.8958], ["H", 0.7189, 0.5767, 0.9104]]}, "definitions": "The barrier for holes is the channel's valence edge less the insulator's, and that for electrons is the insulator's conduction edge less the channel's. By our own rule, the glass's valence edge passes over one filled level for every 20 anions, which in oxides usually puts it 0.2 to 0.7 eV under the highest, and with nitrogen can put it further. Its conduction edge passes over up to as many empty levels that are spread over fewer than ten atoms.", "notes_on_the_results": {"caveats": ["The barriers rest on the dipoles of the film's faces, which the potential and the assumed amount of hydrogen set, and the standard errors leave that out. The potential feels no long-range field, and nothing keeps a film unpolarised. So a stack's barriers are for the film's middle, between faces whose own can differ by up to 1 eV in the stacks that count. An insulator that is grown on a sheet may meet it quite differently, and its screening of the sheet's gap isn't included."]}, "run_times": ["r²SCAN and HSE06 on the channel in our DFT code, 2 runs (3 to 12 atoms): 22 to 28 s each on 16 vCPUs (AMD EPYC, Intel Xeon).", "melt, quench and vibrations of the glass with PET-MAD, 6 runs (130 atoms): 1,109 to 1,446 s each on 4 vCPUs (Intel Xeon).", "r²SCAN relaxation of the glass in our DFT code, 6 runs (130 atoms): 233 to 2,054 s each on 16 vCPUs (AMD EPYC, Intel Xeon).", "levels of the glass in our DFT code, once with HSE06 and twice with dielectric-dependent PBE0, 6 runs (130 atoms): 219 to 491 s each on 16 vCPUs (AMD EPYC, Intel Xeon).", "melt and quench of the film with PET-MAD, 16 runs (157 atoms): 1,131 to 3,409 s each on 4 vCPUs (AMD EPYC, Intel Xeon).", "relaxation of the sheet on the film with PET-MAD and D3, 16 runs (193 atoms): 766 to 889 s each on 4 vCPUs (AMD EPYC).", "r²SCAN+rVV10 relaxation of the stack in our DFT code, 16 runs (193 atoms): 57 to 166 s each on 16 vCPUs (AMD EPYC, Intel Xeon)."]}